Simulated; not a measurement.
{"formula": "LiEu2H4", "space_group": "I4/mmm", "property": "Bader charges", "method": {"name": "r²SCAN, with Bader's analysis of the density", "program": "our DFT code", "known_error": "In our tests on over 100 crystals, our DFT code's and VASP's mean charges of an element differed by 0.01 e in the median, and by about 0.3 e at most, in perchlorates, where our DFT code's match a calculation with all the electrons."}, "notes": ["A Bader charge is not an oxidation state: in a salt it's usually smaller, and in an alloy it also counts how the atoms share the space.", "Our own script averages the atoms' charges, and gives any maximum of the density on a bond between two like atoms of a non-metal or metalloid to those atoms.", "Electrons between the atoms, as in an electride, count as an atom's unless the density has a maximum there.", "The remaining notes are on the crystal's structure and ground state.", "r²SCAN puts Eu's filled 4f levels too high, which narrows the gap of a compound of divalent Eu or closes it, and its volume can be 5% too small.", "r²SCAN can choose the wrong magnetic order in a metal."], "structure": {"cell": {"a": 3.735, "c": 12.598}, "sites": [["Li", "2a", 0, 0, 0], ["Eu", "4e", 0, 0, 0.3553], ["H", "4c", 0, 0.5, 0], ["H", "4e", 0, 0, 0.1623]], "relaxed_in": "r²SCAN", "starting_structure": "a calculated one from the Alexandria database"}, "values": {"mean_charges_e": {"Li": 0.86, "Eu": 1.13, "H": -0.78}, "mean_basin_volumes_Å3": {"Li": 3.2, "Eu": 21.9, "H": 10.2}}, "ground_state": {"method": "r²SCAN", "program": "our DFT code", "energy_above_hull_meV_per_atom": 24, "magnetic_order": "ferromagnetic"}, "run_times": {"this_property": ["Our DFT code, r²SCAN single point with Bader charges (7 atoms, 1,125 k-points, spin-polarised): 52 s on 4 vCPUs (Intel Xeon)."]}}